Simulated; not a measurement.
{"formula": "SrRhAsF", "space_group": "P4/nmm", "property": "optical response and colour of a metal", "method": {"name": "r²SCAN", "program": "dft", "known_error": "In our tests on 21 metals, its reflectance near 633 nm missed the measured one by 4 percentage points in the median, but by 19 to 28 in copper, TiN and AuAl₂, and in an earlier test by 38 in VN."}, "notes": ["The spectrum is that of independent particles, without local fields or spin–orbit coupling. The free electrons' damping isn't calculated, but taken as 0.1 eV. The transitions between bands are smeared by 0.1 eV, and their lifetimes, which would smooth peaks and dips, are left out.", "A reflectance is a flat surface's at normal incidence, and the colour is that of its mirror reflection in daylight. They and ε are means over polarisations. The film is free-standing and has that mean ε, and the sunlight is AM1.5G. The sphere is far smaller than the wavelength, and a value for a range is a mean over photon energy. The dip is the lowest clear local minimum from 390 to 750 nm, and its place is only rough.", "These are the figures of the magnetic order that is given, and can change much with that order. The plasma energy and colour can be far off if the moments are false.", "The lowest plasmon is taken as the first energy at which ε₁ rises through zero with an ε₂ under 2, or under 5 if that zero is sharp. The strongest peak of energy loss can lie far higher. Over 8 eV ε₁ often grazes zero, so the plasmon can be many eV wide, and another zero could have counted. Its energy hasn't been tested against measurement."], "caution": "The crystal's structure or ground state is in some doubt; see the notes after the results.", "values": {"unscreened_plasma_energy_of_free_electrons_eV": 3.32, "least_unscreened_plasma_energy_over_polarisations_eV": 0.13, "polarisation_of_plasmon_and_onset": "across c", "lowest_plasmon_eV": 14.03, "interband_onset_eV": null, "reflectance_percent": {"450 nm": 30, "550 nm": 38, "633 nm": 28, "650 nm": 26}, "permittivity_at_633_nm": {"ε1": 9.3, "ε2": 3.6}, "dip_in_reflectance": {"wavelength_nm": 740, "reflectance_percent": 20}, "interband_ε2": {"0.5 eV": 7.1, "0.75 eV": 7.4, "1 eV": 7.7, "1.25 eV": 2.7, "1.5 eV": 2.3, "2 eV": 4.3, "3 eV": 7.2, "5 eV": 3.9}, "colour_CIELAB": {"L*": 66, "a*": -11, "b*": 5, "C*": 12}, "sunlight_absorbed_by_an_opaque_piece_percent": 63, "daylight_through_a_10_nm_film_percent": 43, "width_of_hyperbolic_range_eV": 0.45, "absorption_of_a_small_sphere_in_water_um2_per_um3": {"400 to 700 nm": 14, "700 to 1350 nm": 11}, "mean_interband_ε2_from_800_to_2500_nm": 5.5}, "structure": {"origin_choice": 2, "cell": {"a": 4.14, "c": 8.591}, "sites": [["Sr", "2c", 0.25, 0.25, 0.34], ["Rh", "2a", 0.75, 0.25, 0], ["As", "2c", 0.25, 0.25, 0.8482], ["F", "2b", 0.75, 0.25, 0.5]], "relaxed_in": "r²SCAN", "starting_structure": "a calculated one from the Alexandria database"}, "ground_state": {"method": "r²SCAN", "program": "dft", "energy_above_hull_meV_per_atom": 0, "magnetic_order": "ferromagnetic", "kind_of_order_is_decided_in_this_method": false}, "notes_on_the_results": {"notes": ["The free electrons' plasma energy is 3.32 eV (4.1 across c and 0.1 along c). The plasmon is given for light polarised across c, where the crystal conducts best. That polarisation's ε₁ first rises through zero at 1.45 eV, but with an ε₂ of 3.7 that is too damped to count as a plasmon. With such a loss a zero counts only if its width is under a fifth of its energy, and this one's width is 0.41 eV. The lowest zero that is sharp, or has little loss, is the plasmon at 14.03 eV. By axis, the lowest plasmons are: none under 8 eV (a zero at 1.45 eV is too damped) across c and 7.05 eV (a zero at 6.60 eV is too damped) along c.", "Up to 8 eV, the mean ε₂ of the transitions between bands has local peaks of 9.5 at 0.9 eV, 11 at 2.3 eV and 6.4 at 5.3 eV. For light polarised across c, the ε₂ of the transitions between bands is already over 1 at 0.3 eV, the lowest energy that is looked at, so no onset is given. A clear window, in which it stays under 1 just above the plasmon, is looked for only where the plasmon lies under 5 eV.", "At 633 nm, depending on the polarisation, it reflects 27% across c and 29% along c, a contrast of 2 points.", "Between 0.5 and 5 eV, a small sphere of it in water absorbs with its most prominent peak at 1.32 eV, where its cross-section for each volume is 24 μm² per μm³ and ε is −3.1 + 3.9i for the polarisation that absorbs most. By 5 eV that cross-section has risen further, to 44. The sphere's plasmon needs ε₁ near −3.5 and a small ε₂.", "From 0.3 eV, the lowest energy that is looked at, to 0.75 eV the crystal is hyperbolic: ε₁ is negative for one polarisation and positive for another, and in both larger in size than ε₂. The loss matters least at 0.35 eV, where ε is −105 + 45i across c and 7.4 + 0.35i along c. Its upper end is set by the negative ε₁, and just beyond it ε is −15 + 15i across c. The next widest such range is from 1.02 to 1.28 eV.", "The remaining notes are on the crystal's structure and ground state.", "The magnetic order is undecided, since the lowest states are too close to rank with confidence. DFT often gives a metal weak moments that the real one lacks, so this one's may not be real."]}, "run_times": {"this_property": ["r²SCAN single point with independent-particle optics (8 atoms, 576 k-points, 64 empty bands, k·p interpolation between the k-points, spin-polarised): 24 min on 4 vCPUs (AMD EPYC)."]}}